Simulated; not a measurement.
{"formula": "PdCu3Zn4", "space_group": "P4/mmm", "property": "optical response and colour of a metal", "method": {"name": "r²SCAN", "program": "dft", "known_error": "In our tests on 21 metals, its reflectance near 633 nm missed the measured one by 4 percentage points in the median, but by 19 to 28 in copper, TiN and AuAl₂, and in an earlier test by 38 in VN."}, "notes": ["The spectrum is that of independent particles, without local fields or spin–orbit coupling. The free electrons' damping isn't calculated, but taken as 0.1 eV. The transitions between bands are smeared by 0.1 eV, and their lifetimes, which would smooth peaks and dips, are left out.", "A reflectance is a flat surface's at normal incidence, and the colour is that of its mirror reflection in daylight. They and ε are means over polarisations. The film is free-standing and has that mean ε, and the sunlight is AM1.5G. The sphere is far smaller than the wavelength, and a value for a range is a mean over photon energy. The dip is the lowest clear local minimum from 390 to 750 nm, and its place is only rough.", "r²SCAN puts the filled d bands of Cu too high, so any transitions from them begin too low, in a true metal by some tenths of an eV.", "The lowest plasmon is taken as the first energy at which ε₁ rises through zero with an ε₂ under 2, or under 5 if that zero is sharp. The strongest peak of energy loss can lie far higher. Over 8 eV ε₁ often grazes zero, so the plasmon can be many eV wide, and another zero could have counted. Its energy hasn't been tested against measurement."], "caution": "The crystal's structure or ground state is in some doubt; see the notes after the results.", "structure": {"cell": {"a": 4.14, "c": 6.012}, "sites": [["Pd", "1a", 0, 0, 0], ["Cu", "1b", 0, 0, 0.5], ["Cu", "1c", 0.5, 0.5, 0], ["Cu", "1d", 0.5, 0.5, 0.5], ["Zn", "4i", 0, 0.5, 0.2578]], "relaxed_in": "r²SCAN", "starting_structure": "a calculated one from the Alexandria database"}, "values": {"unscreened_plasma_energy_of_free_electrons_eV": 8.74, "least_unscreened_plasma_energy_over_polarisations_eV": 8.57, "polarisation_of_plasmon_and_onset": "none, as they are those of the mean ε", "lowest_plasmon_eV": 13.2, "interband_onset_eV": null, "reflectance_percent": {"450 nm": 29, "550 nm": 88, "633 nm": 93, "650 nm": 94}, "permittivity_at_633_nm": {"ε1": -16, "ε2": 2.4}, "dip_in_reflectance": {"wavelength_nm": 440, "reflectance_percent": 27}, "interband_ε2": {"0.5 eV": 42, "0.75 eV": 24, "1 eV": 11, "1.25 eV": 4.2, "1.5 eV": 2.7, "2 eV": 1.4, "3 eV": 6.5, "5 eV": 5.7}, "plasmonic_quality_−ε1/ε2_at_633_nm": 6.6, "colour_CIELAB": {"L*": 94, "a*": -10, "b*": 44, "C*": 45}, "sunlight_absorbed_by_an_opaque_piece_percent": 16, "daylight_through_a_10_nm_film_percent": 61, "width_of_hyperbolic_range_eV": 0.0, "absorption_of_a_small_sphere_in_water_um2_per_um3": {"400 to 700 nm": 34, "700 to 1350 nm": 0.69}, "mean_interband_ε2_from_800_to_2500_nm": 14}, "ground_state": {"method": "r²SCAN", "program": "dft", "energy_above_hull_meV_per_atom": 15, "magnetic_order": "none"}, "notes_on_the_results": {"notes": ["The free electrons' plasma energy is 8.74 eV (8.8 across c and 8.6 along c). The mean ε₁ first rises through zero at 2.78 eV, but with an ε₂ of 4.0 that is too damped to count as a plasmon. With such a loss a zero counts only if its width is under a fifth of its energy, and this one's width is 0.60 eV. The lowest zero that is sharp, or has little loss, is the plasmon at 13.20 eV. By axis, the lowest plasmons are: none under 8 eV (a zero at 2.79 eV is too damped) across c and 2.78 eV along c.", "Up to 8 eV, the mean ε₂ of the transitions between bands has a local peak of 9.8 at 4.2 eV. It is already over 1 at 0.3 eV, the lowest energy that is looked at, so no onset is given. A clear window, in which it stays under 1 just above the plasmon, is looked for only where the plasmon lies under 5 eV.", "Between 0.5 and 5 eV, a small sphere of it in water absorbs with its most prominent peak at 2.55 eV, where its cross-section for each volume is 110 μm² per μm³ and ε is −3.6 + 2.5i for the polarisation that absorbs most. The sphere's plasmon needs ε₁ near −3.5 and a small ε₂.", "The remaining notes are on the crystal's structure and ground state.", "The crystal's relaxation moved far from the starting structure.", "The crystal's relaxation began in space group Pmma with 16 atoms in the primitive cell, and ended within 0.03 Å of the higher symmetry of space group P4/mmm."]}, "run_times": {"this_property": ["r²SCAN single point with independent-particle optics (8 atoms, 576 k-points, 103 bands, k·p interpolation between the k-points): 1.9 min on 4 vCPUs (Intel Xeon)."]}}